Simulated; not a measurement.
{"formula": "Sc2Ir2Ga3Al", "space_group": "Cm", "property": "plasma frequency and Fermi velocity", "method": {"name": "r²SCAN", "program": "The DFT code and BoltzTraP2 26.3.1", "known_error": "In our tests on 28 metals, its plasma frequencies missed the measured ones by 13% in the median and were mostly too high, most of all in the magnets Fe and FeSn, at 1.7 and 2.6 times the measured."}, "notes": ["BoltzTraP2 interpolated the bands from 1101 irreducible k-points. The sums over the Fermi surface are at 300 K, without spin–orbit coupling. The plasma frequency is Drude's, unscreened. All electrons are taken to have one mean free path λ, which isn't calculated. Correlations that make electrons heavier are left out."], "values": {"plasma_frequency_eV": 4.46, "rms_fermi_velocity_1e5_m_per_s": 4.81, "resistivity_times_mean_free_path_1e-16_ohm_m2": 12.7, "lowest_plasma_frequency_eV": 4.05, "highest_plasma_frequency_eV": 5.05, "resistivity_times_mean_free_path_along_best_axis_1e-16_ohm_m2": 10.4, "resistivity_times_mean_free_path_along_worst_axis_1e-16_ohm_m2": 14.9}, "structure": {"cell": {"a": 9.597, "b": 4.161, "c": 6.749, "beta": 90.29}, "sites": [["Sc", "2a", 0, 0, 0], ["Sc", "2a", 0.1571, 0, 0.5054], ["Ir", "2a", 0.2819, 0, 0.0017], ["Ir", "2a", 0.8685, 0, 0.5055], ["Ga", "2a", 0.4422, 0, 0.7011], ["Ga", "2a", 0.4424, 0, 0.3021], ["Ga", "2a", 0.7094, 0, 0.8027], ["Al", "2a", 0.7217, 0, 0.1988]], "relaxed_in": "r²SCAN", "starting_structure": "a calculated one from the Open Quantum Materials Database"}, "ground_state": {"method": "r²SCAN", "program": "dft", "energy_above_hull_meV_per_atom": 78, "magnetic_order": "none"}, "notes_on_the_results": {"notes": ["The plasma frequency is 5.05 eV along b, 4.21 at 10° from [10−1] and 4.05 at 25° from the normal to the ab plane, with a root mean square of 4.46. On their own k-mesh, these sums have 0.55 states per eV and atom at the Fermi level.", "The resistivity times λ is 10.4 × 10⁻¹⁶ Ω m² along b, 13.8 at 11° from [10−1] and 14.9 at 24° from the normal to the ab plane, with a harmonic mean of 12.7."]}, "run_times": {"this_property": ["r²SCAN single point with band energies, 5 runs (8 atoms, 320 k-points): from 13 s (bands at 164 k-points) to 29 s (bands at 1,101 k-points) on 16 vCPUs (AMD EPYC), summing to 98 s.", "BoltzTraP2, band interpolation and Boltzmann transport, 3 runs (8 atoms, 6 bands): from 6 s (164 irreducible k-points) to 9 s (1,101 irreducible k-points) on 4 vCPUs (AMD EPYC), summing to 22 s.", "Together these used 28 vCPU-minutes."]}}